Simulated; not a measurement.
{"formula": "CeI2Br6", "space_group": "C2/c", "property": "Bader charges", "method": {"name": "r²SCAN+rVV10, with Bader's analysis of the density", "program": "our DFT code", "known_error": "In our tests on over 100 crystals, our DFT code's and VASP's mean charges of an element differed by 0.01 e in the median, and by about 0.3 e at most, in perchlorates, where our DFT code's match a calculation with all the electrons."}, "notes": ["Sites are numbered by element in the order of the structure's list, and are given only where an element's atoms differ by 0.05 e or more.", "A Bader charge is not an oxidation state: in a salt it's usually smaller, and in an alloy it also counts how the atoms share the space.", "Our own script averages the atoms' charges, and gives any maximum of the density on a bond between two like atoms of a non-metal or metalloid to those atoms.", "The values leave out spin–orbit coupling.", "The remaining notes are on the crystal's structure and ground state.", "r²SCAN leaves the 4f electron of trivalent Ce at the Fermi level, which can make an insulator a metal. A partly filled 4f shell has several states in r²SCAN, and a calculation can end in one that is up to 0.1 eV per atom above the lowest.", "The ground state's two gaps alone don't show whether spin–orbit coupling has inverted the bands.", "With spin–orbit coupling a gap in r²SCAN+rVV10 is usually too narrow, unless the bands are inverted, so it needn't be nearer the real one than the gap without."], "caution": "The crystal's structure or ground state is in some doubt; see the notes after the results.", "structure": {"cell": {"a": 14, "b": 12.969, "c": 7.716, "beta": 98.78}, "sites": [["Ce", "4e", 0, 0.0868, 0.25], ["I", "8f", 0.1368, 0.5001, 0.1621], ["Br", "8f", 0.1049, 0.0749, 0.9576], ["Br", "8f", 0.1245, 0.2246, 0.406], ["Br", "8f", 0.1343, 0.3534, 0.9095]], "relaxed_in": "r²SCAN+rVV10", "starting_structure": "a calculated one from the Alexandria database"}, "values": {"mean_charges_e": {"Ce": 2.03, "I": 0.25, "Br": -0.42}, "charges_of_unlike_sites_e": {"Br1": -0.56, "Br2": -0.48, "Br3": -0.22}, "mean_basin_volumes_Å3": {"Ce": 19.2, "I": 42.5, "Br": 39.3}}, "ground_state": {"method": "r²SCAN+rVV10", "program": "our DFT code", "energy_above_hull_meV_per_atom": 60, "magnetic_order": "none"}, "notes_on_the_results": {"notes": ["The remaining notes are on the crystal's structure and ground state.", "In r²SCAN+rVV10, a gap as narrow as this crystal's is often half the real one, or less.", "Its Ce comes out tetravalent, with no moment, which is doubtful in a compound without N, O, F or Cl: in our tests Ce was trivalent in all 30 such compounds that had a gap and a measured structure, though most of their formulas ask for that. So the real crystal, if it exists, may have moments on Ce, and then a narrower gap or none, whatever the method's usual error."]}, "run_times": {"this_property": ["Our DFT code, r²SCAN+rVV10 single point with Bader charges (18 atoms, 75 k-points): 67 s on 16 vCPUs (AMD EPYC)."]}}